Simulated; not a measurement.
{"material": "amorphous Ga₇₅Co₂₅", "nominal_atomic_percent": {"Co": 25.0, "Ga": 75.0}, "how_its_cells_were_made": "The learned potential PET-OMat-S 1.0 cooled 6 melts of about 100 atoms (starting temperature 1200 to 1400 K) at 9 to 11 K/ps, with its pressure corrected to DFT's, to 45% of their starting temperature, and then to 300 K in a few ps. VASP, in r²SCAN at one k-point, with collinear spin from a ferromagnetic start, then relaxed each glass's atoms and volume at 0 K. So fast a quench leaves more disorder than a real glass has, and the composition may really crystallise or unmix.", "cell": "Number 5 of 6. One cell's values scatter about the glass's.", "atoms_in_the_cell": {"Co": 25, "Ga": 75}, "structure": {"method": "A learned potential's quench, relaxed in r²SCAN by VASP.", "cubic_cell_side_angstrom": 11.435, "positions_angstrom": {"Co": [[9.34, 10.17, 7.16], [2.94, 4.21, 10.07], [6.36, 5.4, 1.49], [0.01, 7.07, 8.03], [10.95, 10.65, 4.55], [3.87, 6.74, 6.92], [5.97, 8.96, 10.19], [0.0, 5.68, 10.4], [7.37, 0.57, 1.66], [6.8, 4.86, 4.02], [9.57, 4.62, 4.62], [0.71, 0.33, 9.06], [3.44, 1.29, 9.19], [4.62, 1.66, 2.11], [7.6, 0.15, 10.31], [8.87, 2.96, 7.08], [3.99, 2.2, 6.42], [0.12, 2.41, 1.13], [3.53, 9.32, 6.21], [7.3, 4.55, 8.63], [2.29, 6.56, 0.31], [8.96, 6.19, 0.33], [9.32, 2.64, 2.62], [1.33, 1.42, 5.2], [6.66, 1.13, 5.92]], "Ga": [[2.57, 8.09, 2.13], [10.92, 8.63, 6.19], [7.44, 0.39, 7.99], [1.88, 1.91, 7.49], [3.74, 8.53, 11.02], [11.37, 1.4, 3.34], [1.59, 5.75, 6.37], [3.85, 2.37, 11.37], [10.26, 5.84, 6.45], [4.47, 9.48, 3.84], [6.12, 2.8, 7.48], [9.07, 9.15, 4.26], [9.11, 0.76, 6.02], [7.38, 6.89, 9.79], [11.04, 9.33, 0.56], [9.79, 0.13, 9.3], [4.65, 4.08, 2.56], [1.39, 4.32, 0.48], [8.11, 9.39, 9.14], [8.64, 5.09, 2.38], [0.17, 6.13, 4.15], [2.44, 5.41, 2.78], [8.16, 8.05, 6.77], [6.95, 3.0, 2.11], [0.03, 0.04, 6.77], [10.82, 2.4, 8.34], [11.18, 4.03, 2.84], [10.08, 4.04, 0.16], [4.67, 11.36, 6.45], [9.61, 5.11, 8.94], [8.12, 2.71, 4.65], [7.41, 4.49, 11.06], [4.36, 5.51, 0.31], [5.24, 11.17, 9.53], [2.6, 10.7, 7.95], [8.27, 2.49, 9.49], [4.91, 5.51, 5.24], [8.74, 10.36, 0.53], [1.42, 2.25, 10.37], [7.03, 9.67, 2.81], [5.88, 6.14, 7.85], [7.65, 4.86, 6.27], [8.41, 6.71, 4.51], [1.1, 7.86, 10.21], [7.16, 10.27, 5.66], [0.05, 8.49, 3.31], [3.61, 10.84, 1.75], [10.92, 2.94, 5.64], [1.11, 10.6, 2.4], [3.11, 6.35, 9.23], [5.49, 2.95, 4.79], [5.88, 7.0, 3.19], [11.22, 9.49, 8.72], [3.56, 4.25, 7.61], [9.09, 0.3, 3.22], [2.27, 3.57, 5.21], [1.92, 10.5, 5.1], [11.31, 6.69, 1.14], [5.97, 10.42, 0.56], [0.93, 4.53, 8.58], [5.25, 3.85, 9.71], [5.62, 8.18, 5.84], [2.23, 1.88, 1.95], [9.02, 7.98, 1.85], [9.9, 7.62, 10.07], [4.67, 8.66, 8.31], [6.12, 0.56, 3.66], [6.21, 1.74, 11.33], [3.46, 1.32, 4.18], [2.96, 7.42, 4.69], [6.56, 7.6, 0.66], [2.55, 10.89, 10.58], [1.97, 8.12, 7.39], [0.1, 0.32, 0.04], [9.21, 1.62, 0.47]]}}, "density": {"method": "The volume that VASP's r²SCAN gave after the learned potential's quench.", "known_error": "Against 31 measured amorphous metals it was 3% high on average, and its root-mean-square error in a change was 9%.", "g_per_cm3": 7.44}}